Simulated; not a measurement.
{"formula": "CaNiSb", "space_group": "I4_1md", "property": "relaxed structure and formation energy", "method": {"name": "r²SCAN", "program": "dft", "known_error": "On compounds other than oxides and halides in our tests, it missed measured formation enthalpies by 0.06 eV per atom and volumes by 1.6% on average. Its competing phases and elements may have used any of our builds. Put on one zero, their energies agreed within 0.13 meV per atom in nine of ten, but about one magnetic run in fifty ended in another state."}, "notes": ["A learned potential took the relaxation's first steps, and DFT finished it. No distortion of lower symmetry was looked for, except any that an order of spins or orbitals brings, so the crystal may be unstable against one.", "The values with spin–orbit coupling rest on a further run, with no atom moved. All the others leave it out.", "The hull is built from a list of measured and predicted phases of these elements, in the same method. Most of those were relaxed by a learned potential and then loosely by DFT, which in a few left the potential's cell as it was.", "In our tests the cohesive energies of 22 transition metals missed by 0.4 eV per atom on average, and a compound carries its elements' errors in proportion.", "The states at the Fermi level are averaged over about 0.1 eV.", "The formation energy is relative to fcc Ca, ferromagnetic fcc Ni and rhombohedral Sb."], "values": {"formation_energy_eV_per_atom": -0.702, "energy_above_hull_meV_per_atom": 46, "cohesive_energy_eV_per_atom": 3.8, "band_gap_eV": 0.0, "states_at_fermi_level_per_eV_per_atom": 0.47, "unenhanced_sommerfeld_coefficient_mJ_per_K2_per_mol_of_atoms": 1.1, "density_g_per_cm3": 5.39, "volume_Å3_per_atom": 22.65, "magnetic_order": "none", "formation_energy_with_spin_orbit_eV_per_atom": -0.701, "band_gap_with_spin_orbit_eV": 0.0, "states_at_fermi_level_with_spin_orbit_per_eV_per_atom": 0.47, "dimensions_of_bonding": 3, "is_polar": true, "nearest_neighbours_Å": {"Ni–Sb": 2.47, "Ca–Ni": 3.26}, "neighbours": {"Ca": "6 Ni (2 at 3.26 and 4 at 3.28 Å) and 6 Sb at 3.27 Å", "Ni": "3 Sb at 2.47 Å and 6 Ca (2 at 3.26 and 4 at 3.28 Å)", "Sb": "3 Ni at 2.47 Å and 6 Ca at 3.27 Å"}, "lowest_mixture_of_other_formulas": [{"formula": "Ca4Sb3", "space_group": "Pbam", "share_of_atoms": 0.583, "formation_energy_eV_per_atom": -1.208, "structure_is_by_analogy": true}, {"formula": "Ni", "share_of_atoms": 0.25}, {"formula": "NiSb", "space_group": "P6_3/mmc", "share_of_atoms": 0.167, "formation_energy_eV_per_atom": -0.255, "structure_is_from": "the Materials Project"}], "energy_above_that_mixture_meV_per_atom": 46}, "structure": {"cell": {"a": 4.291, "c": 14.765}, "sites": [["Ca", "4a", 0, 0, 0], ["Ni", "4a", 0, 0, 0.4158], ["Sb", "4a", 0, 0, 0.5829]], "relaxed_in": "r²SCAN", "before_relaxation": {"source": "a calculated one from the Alexandria database", "space_group": "I4_1md", "cell": {"a": 4.307, "c": 14.93}, "sites": [["Ca", "4a", 0, 0, 0], ["Ni", "4a", 0, 0, 0.4168], ["Sb", "4a", 0, 0, 0.5832]]}}, "notes_on_the_results": {"notes": ["Another structure of this formula, one built by analogy with a form of CaPdSb, in space group Pnma, lies 31 meV per atom below the crystal. That structure has a formation energy of −0.733 eV per atom and 20.6 Å³ per atom, and is listed with 12 atoms in its primitive cell. On its own mesh of k-points, that structure's gap is zero in r²SCAN.", "No lower state came from starting with parallel or opposed spins."]}, "run_times": {"relaxation_and_ground_state": ["The learned potential PET-OMat, first guess at the structure, which DFT may not use (6 atoms): 7 s on 4 vCPUs (Intel Xeon).", "r²SCAN single point, 8 runs (6 atoms): from 8 s (243 k-points, light settings) to 18 s (243 k-points, spin-polarised, light settings) on 4 vCPUs (AMD EPYC), summing to 1.7 min.", "r²SCAN single point, 2 runs (spin-polarised, light settings): 17 s (12 atoms, 128 k-points) and 28 s (24 atoms, 64 k-points) on 16 vCPUs (AMD EPYC).", "r²SCAN relaxation (6 atoms, 288 k-points, 5 steps): 18 s on 4 vCPUs (AMD EPYC).", "r²SCAN single point with band energies (6 atoms, 400 k-points, bands at 172 k-points): 25 s on 4 vCPUs (AMD EPYC).", "r²SCAN single point with density of states (6 atoms, 147 k-points, 1,176-point k-mesh for the density of states): 18 s on 4 vCPUs (AMD EPYC).", "r²SCAN+SOC single point with density of states (6 atoms, 147 k-points, 1,176-point k-mesh for the density of states): 17 s on 16 vCPUs (AMD EPYC).", "Together these used 28 vCPU-minutes."]}}